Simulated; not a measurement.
{"formula": "Ca2PtO4", "space_group": "Pbam", "property": "large polarons", "method": {"name": "r²SCAN, by Fröhlich's model and Feynman's solution of it, from the band masses, the Born charges and the vibrations at Γ", "program": "dft", "known_error": "In our tests on six simple semiconductors and halides, the electrons' coupling lay within 20% of the value that follows from measurements in five (listed by Devreese, arXiv:cond-mat/0004497) and was half of it in CuCl (whose measured phonon we took from memory), and holes, edges of d or f bands and compounds of Pb, Bi or Po weren't tested."}, "notes": ["Spin–orbit coupling is left out. Where an edge is made of the levels of Pt, other than s levels, it can change that carrier's mass severalfold, and the other values change with the mass.", "Masses are in electron masses, at the polar phonons' energy from each band edge, and α is the Fröhlich coupling. The model leaves out short-range forces, which can trap a carrier whatever its α.", "Here k is in the reciprocal vectors of the cell that is given.", "The remaining notes are on the crystal's structure and ground state.", "In our tests on compounds of Rh, Ir, Pd, Pt or Au with oxygen or a halogen, the gap in r²SCAN was typically 30 to 50% narrower than HSE06's, which may itself be too wide."], "caution": "Some of these results are doubtful; see the notes after them.", "values": {"electron_frohlich_coupling": 2.13, "electron_polaron_binding_meV": 128, "electron_polaron_mass_m_e": 1.9, "hole_frohlich_coupling": null, "hole_polaron_binding_meV": null, "hole_polaron_mass_m_e": null, "mean_longitudinal_polar_phonon_meV": 59}, "structure": {"cell": {"a": 5.736, "b": 9.49, "c": 3.226}, "sites": [["Ca", "4g", 0.0781, 0.3154, 0], ["Pt", "2b", 0, 0, 0.5], ["O", "4g", 0.2127, 0.048, 0], ["O", "4h", 0.137, 0.8026, 0.5]], "relaxed_in": "r²SCAN", "starting_structure": "a calculated one from the Open Quantum Materials Database"}, "ground_state": {"method": "r²SCAN", "program": "dft", "energy_above_hull_meV_per_atom": 0, "magnetic_order": "none"}, "notes_on_the_results": {"notes": ["ε∞ is 4.83 and ε₀ is 11.0, and 1/ε∞ − 1/ε₀, as a mean over directions, is 0.118. The longitudinal polar modes that screen most lie between 27 and 78 meV.", "Electrons, at a point near k = (0.49, 0, 0.33): the conductivity mass is 1.2, and α uses ⟨√m⟩² = 1.3, over 2 bands. Summed over the polar modes, α is 2.13, and with a mean phonon of 58 meV the length √(ħ/2mω) is 7.1 Å. The polaron is bound by 128 meV, and its mass is 1.9. The bands' mixing, which is left out, would make the polaron heavier. By direction and band, the masses run from about 0.75 to 3.2 or more, so one mass stands for them only roughly.", "Holes, at the zone-boundary point k = (0, 0, 0.5): the conductivity mass is 2.1, and α uses ⟨√m⟩² = 2.2. Summed over the polar modes, α is 2.75, and with a mean phonon of 58 meV the length √(ħ/2mω) is 5.4 Å. The polaron is bound by 167 meV, and its mass is 3.8. So heavy a carrier, with so short a length, may really be a small polaron, which this model doesn't describe. None of these numbers for the holes counts as a value, since in r²SCAN another valley at Γ, or a flat stretch of the band, lies within 0.05 eV of their edge, and the model leaves that out.", "With so narrow a calculated gap, ε∞ and a light band's mass can be far off, and the polarons' values with them."]}, "run_times": {"this_property": ["r²SCAN DFPT Γ-point phonons, permittivity and Born charges with their ground state (14 atoms, 135 k-points, further k-points of its own for the field's response): 57 s on 16 vCPUs (Intel Xeon).", "r²SCAN single point with band energies (14 atoms, 60 k-points, bands at 197 k-points): 5 s on 16 vCPUs (AMD EPYC).", "r²SCAN single point with band energies, 5 runs (14 atoms, 60 k-points): from 8 s (bands at 4 k-points) to 22 s (bands at 56 k-points) on 4 vCPUs (Intel Xeon), summing to 63 s.", "Together these used 21 vCPU-minutes."]}}